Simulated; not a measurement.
{"formula": "Ba3Mg2Ag4", "space_group": "C2/m", "property": "optical response and colour of a metal", "method": {"name": "r²SCAN", "program": "dft", "known_error": "In our tests on 21 metals, its reflectance near 633 nm missed the measured one by 4 percentage points in the median, but by 19 to 28 in copper, TiN and AuAl₂, and in an earlier test by 38 in VN."}, "notes": ["The spectrum is that of independent particles, without local fields or spin–orbit coupling. The free electrons' damping isn't calculated, but taken as 0.1 eV. The transitions between bands are smeared by 0.1 eV, and their lifetimes, which would smooth peaks and dips, are left out.", "A reflectance is a flat surface's at normal incidence, and the colour is that of its mirror reflection in daylight. They and ε are means over polarisations. The film is free-standing and has that mean ε, and the sunlight is AM1.5G. The sphere is far smaller than the wavelength, and a value for a range is a mean over photon energy.", "r²SCAN puts the filled d bands of Ag too high, so any transitions from them begin too low, in a true metal by some tenths of an eV.", "The lowest plasmon is taken as the first energy at which ε₁ rises through zero with an ε₂ under 2, or under 5 if that zero is sharp. The strongest peak of energy loss can lie far higher. Over 8 eV ε₁ often grazes zero, so the plasmon can be many eV wide, and another zero could have counted. Its energy hasn't been tested against measurement."], "structure": {"cell": {"a": 12.591, "b": 4.879, "c": 9.642, "beta": 110.61}, "sites": [["Ba", "2a", 0, 0, 0], ["Ba", "4i", 0.3717, 0, 0.3023], ["Mg", "4i", 0.322, 0, 0.6511], ["Ag", "4i", 0.0921, 0, 0.4255], ["Ag", "4i", 0.2753, 0, 0.9303]], "relaxed_in": "r²SCAN", "starting_structure": "a calculated one from the Alexandria database"}, "values": {"unscreened_plasma_energy_of_free_electrons_eV": 3.29, "least_unscreened_plasma_energy_over_polarisations_eV": 2.6, "polarisation_of_plasmon_and_onset": "in the direction in which the crystal conducts best", "lowest_plasmon_eV": 8.01, "interband_onset_eV": null, "reflectance_percent": {"450 nm": 56, "550 nm": 68, "633 nm": 69, "650 nm": 68}, "permittivity_at_633_nm": {"ε1": -11, "ε2": 11}, "interband_ε2": {"0.5 eV": 68, "0.75 eV": 43, "1 eV": 34, "1.25 eV": 26, "1.5 eV": 17, "2 eV": 9.9, "3 eV": 4.1, "5 eV": 3.0}, "plasmonic_quality_−ε1/ε2_at_633_nm": 0.98, "colour_CIELAB": {"L*": 85, "a*": -2, "b*": 10, "C*": 10}, "sunlight_absorbed_by_an_opaque_piece_percent": 33, "daylight_through_a_10_nm_film_percent": 45, "width_of_hyperbolic_range_eV": 0.0, "absorption_of_a_small_sphere_in_water_um2_per_um3": {"400 to 700 nm": 41, "700 to 1350 nm": 5.6}, "mean_interband_ε2_from_800_to_2500_nm": 35}, "ground_state": {"method": "r²SCAN", "program": "dft", "energy_above_hull_meV_per_atom": 34, "magnetic_order": "none"}, "notes_on_the_results": {"notes": ["The free electrons' plasma energy is 3.29 eV (3.8 along b, 3.4 at 30° from a and 2.6 at 51° from c). The plasmon is given for light polarised in the direction in which the crystal conducts best. With the transitions between bands, the lowest plasmon lies at 8.01 eV, where that polarisation's ε₁ rises through zero and ε₂, with the free electrons' part, is 1.1.", "Up to 8 eV, the mean ε₂ of the transitions between bands has a local peak of 3.8 at 5.4 eV. For light polarised in the direction in which the crystal conducts best, the ε₂ of the transitions between bands is already over 1 at 0.3 eV, the lowest energy that is looked at, so no onset is given. A clear window, in which it stays under 1 just above the plasmon, is looked for only where the plasmon lies under 5 eV.", "At 633 nm, depending on the polarisation, the reflectance runs from 64 to 73%, a contrast of 9 points.", "Between 0.5 and 5 eV, a small sphere of it in water absorbs with its most prominent peak at 3.96 eV, where its cross-section for each volume is 98 μm² per μm³ and ε is −2.3 + 3.5i for the polarisation that absorbs most. The sphere's plasmon needs ε₁ near −3.5 and a small ε₂.", "From 4.60 eV to 5.36 eV, ε₁ is negative for one polarisation and positive for another, and that is the widest of several such stretches. But to count as hyperbolic it has to be larger in size than ε₂ in both, and no such range is 0.05 eV wide. Within that stretch it comes nearest at 5.31 eV, where ε is −0.29 + 3.2i along b and 0.39 + 4.2i at 7° from a."]}, "run_times": {"this_property": ["r²SCAN single point with independent-particle optics (9 atoms, 240 k-points, 155 bands, k·p interpolation between the k-points): 45 s on 16 vCPUs (AMD EPYC)."]}}